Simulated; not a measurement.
{"formula": "CsNbB2O6", "space_group": "Pmn2_1", "property": "second-order optical susceptibility", "method": {"name": "r²SCAN perturbation theory to third order, for the electrons at low frequency with the ions held", "program": "The DFT code, with our own scripts for the figures over directions", "known_error": "In our tests on 17 crystals with gaps over 1.5 eV in r²SCAN, a main entry was typically 15% from the one measured with infrared light and at worst 3 times it, in NaNO₂, and small entries were far rougher."}, "notes": ["The response has local fields but no excitons, and keeps r²SCAN's own gap, which is about 3.8 eV on its k-mesh, though a mesh can miss the band edges.", "d is half of χ⁽²⁾, in Voigt's notation with x, y and z along a, b and c. Symmetry, and Kleinman's at low frequency, gives the entries that aren't listed, and all change sign in the inverted crystal.", "A powder's d is Kurtz and Perry's root mean square over orientations, which ignores phase matching. The largest d is a size, without its sign.", "Miller's ratio is the powder's d over the cube of the mean linear susceptibility.", "The remaining notes are on the crystal's structure and ground state.", "In a wide-gap oxide of Ti, V, Nb, Ta, Mo or W, the gap in r²SCAN is typically 0 to 15% below the measured edge of absorption, by our tests."], "structure": {"cell": {"a": 7.579, "b": 3.996, "c": 9.766}, "sites": [["Cs", "2a", 0, 0.0305, 0], ["Nb", "2a", 0, 0.3859, 0.3897], ["B", "4b", 0.1632, 0.5111, 0.678], ["O", "2a", 0, 0.5346, 0.7439], ["O", "2a", 0, 0.937, 0.3889], ["O", "4b", 0.1765, 0.4408, 0.5429], ["O", "4b", 0.191, 0.4346, 0.2551]], "relaxed_in": "r²SCAN", "starting_structure": "a measured one from the Crystallography Open Database"}, "values": {"powder_d_pm_per_V": 0.56, "largest_d_with_pump_and_harmonic_polarised_alike_pm_per_V": 1.31, "light_polarised_for_that_d": "along c", "d_pm_per_V": {"d33": 1.31, "d31": -0.42, "d32": -0.06}, "refractive_indices_for_light_polarised": {"along a": 1.803, "along b": 1.758, "along c": 1.833}, "miller_ratio_pm_per_V": 0.05}, "ground_state": {"method": "r²SCAN", "program": "dft", "energy_above_hull_meV_per_atom": 0, "magnetic_order": "none"}, "run_times": {"this_property": ["r²SCAN DFPT Raman tensors and χ⁽²⁾ with their ground state (20 atoms, 16 k-points, 84-point k-mesh for the density and further k-points of its own for the field's response): 2.2 min on 16 vCPUs (Intel Xeon)."]}}